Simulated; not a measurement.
{"formula": "SrPtGa3", "space_group": "I4mm", "property": "relaxed structure and formation energy", "method": {"name": "r²SCAN", "program": "our DFT code", "known_error": "On alloys and other crystals with few anions or none in our tests, it missed measured formation enthalpies by 0.05 eV per atom and volumes by 1.5% on average. Its competing phases and elements may have used one too. Put on one zero, their energies agreed within 0.13 meV per atom in nine of ten, but about one magnetic run in fifty ended in another state."}, "notes": ["A learned potential took the relaxation's first steps, and DFT finished it. No distortion of lower symmetry was looked for, except any that an order of spins or orbitals brings, so the crystal may be unstable against one.", "The values with spin–orbit coupling rest on a further run, with no atom moved. All the others leave it out. In our tests on six compounds, our DFT code and VASP differed by 0.01 eV per atom on average in the coupling's effect on the formation energy.", "The hull is built from a list of measured and predicted phases of these elements, in the same method. Most of those were relaxed by a learned potential and then loosely by DFT, which in a few left the potential's cell as it was.", "In our tests the cohesive energies of 22 transition metals missed by 0.4 eV per atom on average, and a compound carries its elements' errors in proportion.", "The states at the Fermi level are averaged over about 0.1 eV.", "A label such as Ga1 counts that element's sites, in the structure's order."], "values": {"formation_energy_eV_per_atom": -0.739, "energy_above_hull_meV_per_atom": 22, "cohesive_energy_eV_per_atom": 3.94, "band_gap_eV": 0.0, "states_at_fermi_level_per_eV_per_atom": 0.39, "unenhanced_sommerfeld_coefficient_mJ_per_K2_per_mol_of_atoms": 0.93, "density_g_per_cm3": 7.99, "volume_Å3_per_atom": 20.44, "magnetic_order": "none", "formation_energy_with_spin_orbit_eV_per_atom": -0.728, "band_gap_with_spin_orbit_eV": 0.0, "states_at_fermi_level_with_spin_orbit_per_eV_per_atom": 0.4, "dimensions_of_bonding": 3, "is_polar": true, "nearest_neighbours_Å": {"Pt–Ga": 2.5, "Sr–Ga": 3.29}, "neighbours": {"Sr": "12 Ga (4 at 3.29, 4 at 3.44 and 4 at 3.45 Å) and 4 Pt at 3.39 Å", "Pt": "5 Ga (1 at 2.50 and 4 at 2.53 Å) and 4 Sr at 3.39 Å", "Ga1": "1 Pt at 2.50 Å, 4 Ga at 2.69 Å and 4 Sr at 3.29 Å", "Ga2": "2 Pt at 2.53 Å, 6 Ga (2 at 2.69 and 4 at 3.10 Å) and 4 Sr (2 at 3.44 and 2 at 3.45 Å) [distorted cuboctahedron]"}, "lowest_mixture_of_other_formulas": [{"formula": "Sr2Pt3Ga5", "space_group": "Ibam", "share_of_atoms": 0.667, "formation_energy_eV_per_atom": -0.857, "structure_is_from": "Alexandria"}, {"formula": "SrGa4", "space_group": "I4/mmm", "share_of_atoms": 0.333, "formation_energy_eV_per_atom": -0.479, "structure_is_from": "the Materials Project"}], "energy_above_that_mixture_meV_per_atom": -8}, "structure": {"cell": {"a": 4.378, "c": 10.663}, "sites": [["Sr", "2a", 0, 0, 0], ["Pt", "2a", 0, 0, 0.3696], ["Ga", "2a", 0, 0, 0.6042], ["Ga", "4b", 0, 0.5, 0.2506]], "relaxed_in": "r²SCAN", "before_relaxation": {"source": "a calculated one from the Alexandria database", "space_group": "I4mm", "cell": {"a": 4.416, "c": 10.783}, "sites": [["Sr", "2a", 0, 0, 0], ["Pt", "2a", 0, 0, 0.3706], ["Ga", "2a", 0, 0, 0.6047], ["Ga", "4b", 0, 0.5, 0.2513]]}}, "notes_on_the_results": {"notes": ["The formation energy is relative to fcc Sr (ferromagnetic in r²SCAN, unlike the real metal; the moments lower it by about 8 meV per atom), fcc Pt and α-Ga.", "The crystal lies 22 meV per atom above another structure of this formula, one built by analogy with a form of SrPdGa₃, in space group Cmcm. That structure has a formation energy of −0.761 eV per atom and 20.1 Å³ per atom, and is listed with 10 atoms in its primitive cell. On its own mesh of k-points, that structure's gap is zero in r²SCAN.", "The relaxed crystal is itself among the listed phases, one built by analogy with a form of CaPtGa₃.", "No moments survive from a start with parallel spins."]}, "run_times": {"relaxation_and_ground_state": ["The learned potential PET-MAD, first guess at the structure, which DFT may not use (5 atoms): 12 s on 4 vCPUs (AMD EPYC).", "Our DFT code, r²SCAN single point, 4 runs (5 atoms): from 9 s (400 k-points, light settings) to 17 s (864 k-points) on 4 vCPUs (AMD EPYC), summing to 53 s.", "Our DFT code, r²SCAN relaxation, 2 runs (5 atoms): 23 s (864 k-points, 4 steps) and 24 s (400 k-points, 5 steps) on 4 vCPUs (AMD EPYC).", "Our DFT code, r²SCAN single point with band energies (5 atoms, 512 k-points, bands at 199 k-points): 36 s on 4 vCPUs (AMD EPYC).", "Our DFT code, r²SCAN single point with density of states (5 atoms, 243 k-points, 1,944-point k-mesh for the density of states): 19 s on 4 vCPUs (AMD EPYC).", "Our DFT code, r²SCAN+SOC single point with density of states (5 atoms, 243 k-points, 1,944-point k-mesh for the density of states): 16 s on 16 vCPUs (AMD EPYC).", "Together these used 15 vCPU-minutes."]}}